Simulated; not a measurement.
{"formula": "Zn2SnSiN4", "space_group": "Pmn2_1", "property": "point defect", "of": {"defect": "C on N's site", "site": ["N", "4b", 0.2246, 0.8224, 0.8881]}, "method": {"name": "DD-RSH-CAM supercell at one k-point, with the atoms held where r²SCAN left them after a search in PBEsol, and corrected for its size", "program": "VASP 6.6.1, with our DFT code for the band gap and the permittivities, and pydefect 0.10.1 for the correction", "known_error": "Four deep acceptors' levels were 0.4 to 1.2 eV deeper than measured."}, "notes": ["VASP then ran DD-RSH-CAM on four of the defect's structures and on the perfect cell, with the atoms held. Those are the states that were stable in r²SCAN or might become so, and the hybrid hasn't tested any other charge. The valence-band top is the perfect cell's highest level, moved by r²SCAN's step from its k-point to the true top, and the gap of 3.0 eV is DD-RSH-CAM's by our DFT code. These values leave out spin–orbit coupling, which hardly changes the ground state's gap. DD-RSH-CAM's share of exact exchange falls from 100% at short range to 18% at long range, which is the inverse of the crystal's electronic permittivity, and is half way between at 0.3 Å.", "Each charge's spin was chosen at a k-point that splits degenerate levels, and in PBEsol unless another came close there, so a higher one may be the true one. Only the nearest neighbours are listed, so longer bonds may be left out.", "The remaining notes are on the crystal's structure and ground state.", "The gap in r²SCAN is typically 20 to 30% too narrow, by our tests."], "caution": "Some of these results are doubtful; see the notes after them.", "structure": {"cell": {"a": 6.348, "b": 5.623, "c": 5.256}, "sites": [["Zn", "4b", 0.2486, 0.1654, 0], ["Sn", "2a", 0, 0.347, 0.5001], ["Si", "2a", 0, 0.6733, 0.0013], ["N", "2a", 0, 0.3771, 0.8934], ["N", "2a", 0, 0.6765, 0.3331], ["N", "4b", 0.2246, 0.8224, 0.8881]], "relaxed_in": "r²SCAN", "starting_structure": "a calculated one from the Alexandria database"}, "values": {"host_band_gap_eV": 3.01, "stable_charges": [0, -1], "further_charges_may_be_stable": true, "transition_levels": [{"charges": "0/-1", "above_valence_band_eV": 1.53, "below_conduction_band_eV": 1.48}]}, "ground_state": {"method": "r²SCAN", "program": "our DFT code", "energy_above_hull_meV_per_atom": 21, "magnetic_order": "none"}, "notes_on_the_results": {"notes": ["Charges from +1 to −1 were calculated, in a supercell of 64 atoms whose images lie 10.0 Å apart. There, at one mean-value k-point, away from Γ, VASP relaxed eleven defect structures with PBEsol, and then, with r²SCAN, the best at each charge that the defect held. A relaxation stops, often at its first step in the second functional, once it is predicted to gain under 4 meV more in the first or 8 meV in the second, and that gain is counted. One that runs out of steps may have up to 50 meV left. The size correction (after Kumagai and Oba) uses a static permittivity of 9.6 to 11.1 by axis. Of three sites it is on the one that is lowest at a charge of −1, by 0.03 and 0.24 eV in PBEsol. Its other charges were started only there, and on another site its levels may differ.", "A charge of +1 isn't counted, since its last carriers may belong to the host, and stay near the defect only in so small a cell. But it may be a real state of the defect.", "As the Fermi level rises through the gap, the defect's charge seems to go from +1 to 0, then −1. (+1/0) isn't settled, and came out 0.28 eV above the valence-band top and 2.73 eV below the conduction-band bottom. (0/−1) lies 1.53 eV above the valence-band top and 1.48 eV below the conduction-band bottom.", "Counting from the valence-band top, the study from r²SCAN's energies, in HSE06's gap of 2.6 eV, has (0/−1) at 1.26 eV. That puts (0/−1) 1.29 eV below HSE06's conduction-band bottom.", "At a charge of −1, it has 1 Si at 1.79 Å, 2 Zn at 1.98 Å and 1 Sn at 2.07 Å, where N had 1 Si at 1.76 Å, 2 Zn at 2.02 to 2.05 Å and 1 Sn at 2.08 Å. At a charge of 0, with one unpaired electron and 48% of the atoms' spin on one C, it has 1 Si at 1.83 Å, 2 Zn at 2.03 to 2.08 Å and 1 Sn at 2.11 Å, where N had 1 Si at 1.76 Å, 2 Zn at 2.02 to 2.05 Å and 1 Sn at 2.08 Å. At a charge of +1, with two unpaired electrons and 38% of the atoms' spin on one C, it has 1 Si at 1.84 Å, 2 Zn at 2.03 to 2.09 Å and 1 Sn at 2.11 Å, where N had 1 Si at 1.76 Å, 2 Zn at 2.02 to 2.05 Å and 1 Sn at 2.08 Å.", "At a charge of +1, DD-RSH-CAM leaves a force of 1.6 eV/Å, net of any in the perfect cell, on an atom, so that state might gain up to some tenths of an eV by relaxing."]}, "run_times": {"this_property": ["Our DFT code, r²SCAN DFPT permittivity and Born charges with their ground state (16 atoms, 96 k-points, further k-points of its own for the field's response): 44 s on 16 vCPUs (AMD EPYC).", "Our DFT code, RPA@r²SCAN dielectric matrix at one q-point with its ground state (16 atoms, 2 k-points, 783 empty bands, 150 eV screening cutoff): 11 s on 16 vCPUs (Intel Xeon).", "Our DFT code, DD-RSH-CAM single point (16 atoms, 54 k-points): 57 s on 16 vCPUs (Intel Xeon).", "Our DFT code, r²SCAN single point (16 atoms, 48 k-points): 18 s on 4 vCPUs (Intel Xeon Platinum 8124M).", "Our DFT code, HSE06 single point (16 atoms, 54 k-points): 41 s on 16 vCPUs (AMD EPYC).", "Our DFT code, r²SCAN single point with band energies (16 atoms, 108 k-points, bands at 4 k-points): 18 s on 4 vCPUs (AMD EPYC).", "Our DFT code, r²SCAN DFPT Γ-point phonons, permittivity and Born charges with their ground state (16 atoms, 96 k-points, further k-points of its own for the field's response): 69 s on 16 vCPUs (AMD EPYC).", "pydefect, finite-size charge corrections, 17 runs: 2 to 3 s each on 4 vCPUs, summing to 38 s.", "Its runs, timed or not, include those on the perfect crystal, and the semilocal search for the defect's structures."]}}